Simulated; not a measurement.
{"formula": "YbAgBi", "space_group": "P6_3mc", "property": "plasma frequency and Fermi velocity", "method": {"name": "r²SCAN+rVV10", "program": "The DFT code and BoltzTraP2 26.3.1", "known_error": "In our tests on 28 metals, its plasma frequencies missed the measured ones by 13% in the median and were mostly too high, most of all in the magnets Fe and FeSn, at 1.7 and 2.6 times the measured."}, "notes": ["BoltzTraP2 interpolated the bands from 120 irreducible k-points. The sums over the Fermi surface are at 300 K, without spin–orbit coupling. The plasma frequency is Drude's, unscreened. All electrons are taken to have one mean free path λ, which isn't calculated. Correlations that make electrons heavier are left out.", "r²SCAN+rVV10 puts ytterbium's filled 4f states too high, so the real crystal may be a semiconductor, with no Fermi surface.", "The remaining notes are on the crystal's structure and ground state.", "r²SCAN binds trivalent Yb too weakly, by about 0.6 eV for each Yb atom beyond its usual error, and divalent YbCl₂ by 0.4, in our tests against measurement."], "caution": "The crystal's structure or ground state is in some doubt; see the notes after the results.", "structure": {"cell": {"a": 4.817, "c": 7.593}, "sites": [["Yb", "2a", 0, 0, 0], ["Ag", "2b", "1/3", "2/3", 0.1827], ["Bi", "2b", "1/3", "2/3", 0.7793]], "relaxed_in": "r²SCAN+rVV10", "starting_structure": "a calculated one from the Materials Project"}, "values": {"plasma_frequency_eV": 1.62, "rms_fermi_velocity_1e5_m_per_s": 3.91, "resistivity_times_mean_free_path_1e-16_ohm_m2": 77.1, "lowest_plasma_frequency_eV": 1.17, "highest_plasma_frequency_eV": 1.8, "resistivity_times_mean_free_path_along_best_axis_1e-16_ohm_m2": 65.5, "resistivity_times_mean_free_path_along_worst_axis_1e-16_ohm_m2": 119}, "ground_state": {"method": "r²SCAN+rVV10", "program": "dft", "energy_above_hull_meV_per_atom": 16, "magnetic_order": "none"}, "notes_on_the_results": {"notes": ["The plasma frequency is 1.80 eV in the ab plane and 1.17 along c, with a root mean square of 1.62. On their own k-mesh, these sums have 0.17 states per eV and atom at the Fermi level.", "The resistivity times λ is 65.5 × 10⁻¹⁶ Ω m² in the ab plane and 119 along c, with a harmonic mean of 77.1.", "The remaining notes are on the crystal's structure and ground state.", "Learned potentials relaxed some other structures of this formula and put them higher, and DFT didn't calculate them, so one may still be lower.", "r²SCAN puts ytterbium's filled 4f states too high, which often closes a gap. In that functional the crystal's electrons nearly fill whole bands, so the real one may well be a semiconductor.", "Spin–orbit coupling takes the ground state's density of states at the Fermi level from 0.18 to 1.06 per eV per atom. So large a change may come from a sharp peak, and is then unreliable."]}, "run_times": {"this_property": ["r²SCAN+rVV10 single point with band energies, 2 runs (6 atoms, 384 k-points): 41 s (bands at 56 k-points) and 54 s (bands at 120 k-points) on 4 vCPUs (AMD EPYC).", "r²SCAN+rVV10 single point with band energies (6 atoms, 384 k-points, bands at 320 k-points): 27 s on 16 vCPUs (AMD EPYC).", "BoltzTraP2, band interpolation and Boltzmann transport, 2 runs (6 atoms, 16 bands): 13 s (120 irreducible k-points) and 19 s (56 irreducible k-points) on 4 vCPUs (Intel Xeon).", "Together these used 16 vCPU-minutes."]}}